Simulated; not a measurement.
{"formula": "K2TlCrI6", "space_group": "R-3", "property": "Bader charges", "method": {"name": "r²SCAN+U+rVV10 (U = 1 eV on Cr), with Bader's analysis of the density", "program": "our DFT code", "known_error": "In our tests on over 100 crystals, our DFT code's and VASP's mean charges of an element differed by 0.01 e in the median, and by about 0.3 e at most, in perchlorates, where our DFT code's match a calculation with all the electrons."}, "notes": ["A Bader charge is not an oxidation state: in a salt it's usually smaller, and in an alloy it also counts how the atoms share the space.", "Our own script averages the atoms' charges, and gives any maximum of the density on a bond between two like atoms of a non-metal or metalloid to those atoms.", "The values leave out spin–orbit coupling.", "The remaining notes are on the crystal's structure and ground state.", "In our tests on five chlorides and bromides, the gap in r²SCAN with a U was up to 1.5 eV too narrow.", "With spin–orbit coupling a gap in r²SCAN+U+rVV10 is usually too narrow, so it needn't be nearer the real one than the gap without.", "r²SCAN+U+rVV10 can choose the wrong magnetic order, or give one to a crystal that really has none."], "caution": "The crystal's structure or ground state is in some doubt; see the notes after the results.", "values": {"mean_charges_e": {"K": 0.86, "Tl": 0.6, "Cr": 1.27, "I": -0.6}, "mean_basin_volumes_Å3": {"K": 24.5, "Tl": 31.8, "Cr": 11.9, "I": 51.3}}, "structure": {"cell": {"a": 8.563, "c": 19.184}, "sites": [["K", "6c", 0, 0, 0.2654], ["Tl", "3a", 0, 0, 0], ["Cr", "3b", 0, 0, 0.5], ["I", "18f", 0.0469, 0.4297, 0.2489]], "relaxed_in": "r²SCAN+U+rVV10 (U = 1 eV on Cr)", "starting_structure": "a calculated one from the Alexandria database"}, "ground_state": {"method": "r²SCAN+U+rVV10", "program": "our DFT code", "energy_above_hull_meV_per_atom": 59, "magnetic_order": "antiferromagnetic"}, "notes_on_the_results": {"notes": ["The remaining notes are on the crystal's structure and ground state.", "The crystal's relaxation moved far from the starting structure.", "The crystal's relaxation began in space group R3 with 10 atoms in the primitive cell, and ended within 0.03 Å of the higher symmetry of space group R-3.", "The ground state's band edges weren't searched for again with spin–orbit coupling, so its gap with that may be too wide."]}, "run_times": {"this_property": ["Our DFT code, r²SCAN+U+rVV10 single point with Bader charges (20 atoms, 64 k-points, spin-polarised): 2.9 min on 16 vCPUs (Intel Xeon)."]}}